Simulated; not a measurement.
{"formula": "CuNb3O8", "space_group": "P2_1/c", "property": "relaxed structure and ground state", "method": {"name": "r²SCAN", "program": "dft", "in_general": "The crystal is relaxed with density functional theory in a plane-wave PAW code, using r²SCAN, a meta-GGA functional, with spin. DFT starts from a learned potential's guess (PET-MAD or PET-OMat) where that lies near the starting structure, and from the starting structure too where the guess goes far. A few collinear magnetic orders are tried wherever a moment survives, and the relaxation keeps the starting symmetry unless such an order lowers it. All this is at 0 K, for perfectly ordered crystals, without zero-point energy, spin–orbit coupling, a Hubbard U or long-range dispersion forces.", "caveats": ["r²SCAN binds monovalent Cu in oxides too weakly against divalent Cu and the metal, by about 0.1 eV for each Cu atom in our test against measurement. So it makes Cu₂O unstable against CuO and Cu, though the real one is stable."]}, "notes": ["r²SCAN binds monovalent Cu in oxides too weakly against divalent Cu and the metal, by about 0.1 eV for each Cu atom in our test against measurement. So it makes Cu₂O unstable against CuO and Cu, though the real one is stable."], "structure": {"cell": {"a": 7.523, "b": 5.047, "c": 15.314, "beta": 107.35}, "sites": [["Cu", "4e", 0.2409, 0.244, 0.0801], ["Nb", "4e", 0.0164, 0.7448, 0.1645], ["Nb", "4e", 0.2478, 0.7494, 0.4242], ["Nb", "4e", 0.4911, 0.2378, 0.3324], ["O", "4e", 0.0032, 0.0692, 0.0987], ["O", "4e", 0.0849, 0.581, 0.7844], ["O", "4e", 0.1475, 0.0734, 0.4527], ["O", "4e", 0.2349, 0.6025, 0.1549], ["O", "4e", 0.2782, 0.0781, 0.8452], ["O", "4e", 0.3507, 0.6028, 0.5387], ["O", "4e", 0.416, 0.0724, 0.2182], ["O", "4e", 0.4585, 0.5737, 0.8995]], "relaxed_in": "r²SCAN", "starting_structure": "a calculated one from the Materials Project", "before_relaxation": {"space_group": "P2_1/c", "cell": {"a": 7.662, "b": 5.101, "c": 15.563, "beta": 107.17}, "sites": [["Cu", "4e", 0.2339, 0.2418, 0.0778], ["Nb", "4e", 0.0171, 0.7404, 0.1649], ["Nb", "4e", 0.2486, 0.7458, 0.4241], ["Nb", "4e", 0.492, 0.2355, 0.3327], ["O", "4e", 0.0027, 0.067, 0.0993], ["O", "4e", 0.0844, 0.585, 0.784], ["O", "4e", 0.1484, 0.0722, 0.4522], ["O", "4e", 0.2338, 0.5978, 0.1534], ["O", "4e", 0.2803, 0.0804, 0.8453], ["O", "4e", 0.348, 0.5996, 0.5389], ["O", "4e", 0.4165, 0.0695, 0.2192], ["O", "4e", 0.4578, 0.5749, 0.9]]}}, "values": {"volume_Å3_per_atom": 11.56, "density_g_per_cm3": 5.63, "formation_energy_eV_per_atom": -2.573, "cohesive_energy_eV_per_atom": 6.4, "band_gap_eV": 0.85, "least_direct_gap_eV": 0.93, "magnetic_order": "none"}, "notes_on_the_results": {"notes": ["Relaxed CuNb₃O₈: space group P2_1/c, 48 atoms in the primitive cell, 11.56 Å³ per atom, 5.63 g/cm³", "Neighbours: Cu has 6 O at 2.08 to 2.37 Å [CuO₆ octahedron, uneven bonds, angles 76 to 105°]. Nb1 has 6 O (5 at 1.84 to 2.06 and 1 at 2.35 Å) [NbO₆ octahedron, uneven bonds, angles 75 to 105°]. Nb2 and Nb3 have 6 O at 1.85 to 2.29 Å [NbO₆ octahedron, uneven bonds, angles 76 to 107°]. O1, O3 and O7 have 2 Nb at 1.87 to 2.06 Å and 1 Cu at 2.08 to 2.30 Å. O2 has 3 Nb (1 at 1.96, 1 at 2.06 and 1 at 2.29 Å). O4 and O6 have 2 Nb (1 at 1.84 to 1.85 and 1 at 2.12 to 2.14 Å) and 1 Cu at 2.11 to 2.15 Å. O5 has 3 Nb (1 at 1.91, 1 at 2.10 and 1 at 2.35 Å, the nearest two 133° apart). O8 has 2 Nb at 1.93 and 1.95 Å (136° apart) and 1 Cu at 2.37 Å. The shortest Nb–Nb distance is 3.23 Å and Cu–Nb 3.23 Å.", "Formation energy: −2.573 eV per atom, from fcc Cu (space group Fm-3m), bcc Nb (space group Im-3m) and O₂ molecules.", "Magnetism: no moments. No lower state came from starting with parallel or opposed spins.", "Band gap (r²SCAN): 0.85 eV, indirect, from the zone-boundary point k = (0.5, 0.5, −0.5) to a point near k = (0, 0.26, 0). The least direct gap is 0.93 eV, at a point near k = (0, 0.36, 0). Here k is in the reciprocal axes of the conventional cell."]}, "run_times": {"this_calculation": ["The learned potential PET-MAD, first guess at the structure, which DFT may not use (48 atoms): 20 s on 4 vCPUs (Intel Xeon).", "r²SCAN single point, 4 runs (48 atoms): from 10 s (24 k-points, light settings) to 25 s (24 k-points, spin-polarised, light settings) on 16 vCPUs (AMD EPYC), summing to 82 s.", "r²SCAN relaxation (48 atoms, 36 k-points, 7 steps): 29 s on 16 vCPUs (AMD EPYC).", "r²SCAN single point with band energies, 2 runs (48 atoms, 48 k-points): 35 s (bands at 59 k-points) and 53 s (bands at 102 k-points) on 16 vCPUs (AMD EPYC).", "Together these used 54 vCPU-minutes."]}}